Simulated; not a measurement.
{"formula": "Mn2Co3Ge", "space_group": "Cmmm", "property": "relaxed structure and formation energy", "method": {"name": "r²SCAN", "program": "dft", "known_error": "On magnetic metals in our tests, it missed measured formation enthalpies by 0.08 eV per atom and volumes by 2% on average. Its competing phases and elements may have used one too. Put on one zero, their energies agreed within 0.13 meV per atom in nine of ten, but about one magnetic run in fifty ended in another state."}, "notes": ["A learned potential took the relaxation's first steps, and DFT finished it. No distortion of lower symmetry was looked for, except any that an order of spins or orbitals brings, so the crystal may be unstable against one.", "The hull is built from a list of measured and predicted phases of these elements, in the same method. Most of those were relaxed by a learned potential and then loosely by DFT, which in a few left the potential's cell as it was.", "In our tests the cohesive energies of 22 transition metals missed by 0.4 eV per atom on average, and a compound carries its elements' errors in proportion.", "The states at the Fermi level are averaged over about 0.1 eV.", "A label such as Mn1 counts that element's sites, in the structure's order.", "The formation energy is relative to antiferromagnetic δ-Mn (lower in r²SCAN than its usual form), ferromagnetic fcc Co (lower in r²SCAN than its usual form) and diamond Ge.", "r²SCAN puts the magnetic metals Cr, Fe and Co too low in energy beside many of their compounds, so one that has been made can seem unstable, most of all where that element is among its competing phases. In our tests, the formation energies of CoSb, Co₂P, Zr₂Co, HfCo₂, FeGe, FeSi and Cr₃Si lay about 0.1 to 0.2 eV per atom above measured ones, but those of Pt's alloys with Cr or Fe (CrPt₃, FePt, FePt₃ and Fe₃Pt) lay about as far below.", "r²SCAN can give a metal moments that are too large, or that the real one lacks, and can choose the wrong order.", "r²SCAN's large moments on Mn made several metals' volumes over 5% too large in our tests."], "values": {"formation_energy_eV_per_atom": -0.185, "energy_above_hull_meV_per_atom": 59, "cohesive_energy_eV_per_atom": 4.27, "band_gap_eV": 0.0, "states_at_fermi_level_per_eV_per_atom": 0.52, "unenhanced_sommerfeld_coefficient_mJ_per_K2_per_mol_of_atoms": 1.23, "density_g_per_cm3": 8.55, "volume_Å3_per_atom": 11.63, "magnetic_order": "ferromagnetic", "kind_of_order_is_decided_in_this_method": true, "net_moment_μB_per_formula_unit": 9.38, "dimensions_of_bonding": 3, "is_polar": false, "nearest_neighbours_Å": {"Co–Ge": 2.41, "Mn–Co": 2.46}, "neighbours": {"Mn1": "8 Co (4 at 2.46 and 4 at 2.52 Å) and 6 Mn (2 at 2.84 and 4 at 2.86 Å)", "Mn2": "8 Co (4 at 2.47 and 4 at 2.48 Å), 4 Ge at 2.79 Å and 2 Mn at 2.84 Å", "Mn3": "8 Co (2 at 2.47 and 6 at 2.48 Å), 2 Ge at 2.84 Å and 4 Mn at 2.86 Å", "Co1": "2 Ge at 2.41 Å, 6 Mn (2 at 2.46 and 4 at 2.47 Å) and 6 Co (1 at 2.81, 1 at 2.87 and 4 at 2.88 Å)", "Co2": "3 Ge (2 at 2.45 and 1 at 2.52 Å), 5 Mn (4 at 2.48 and 1 at 2.52 Å) and 6 Co at 2.77 to 2.91 Å", "Ge": "8 Co (2 at 2.41, 4 at 2.45 and 2 at 2.52 Å) and 4 Mn (2 at 2.79 and 2 at 2.84 Å)"}, "shortest_distances_of_other_pairs_Å": {"Ge–Ge": 3.0}, "lowest_mixture_of_other_formulas": [{"formula": "Co2MnGe", "space_group": "Fm-3m", "share_of_atoms": 0.667, "formation_energy_eV_per_atom": -0.272, "structure_is_from": "the Materials Project"}, {"formula": "MnCo2", "space_group": "Cmmm", "share_of_atoms": 0.167, "formation_energy_eV_per_atom": -0.151, "structure_is_from": "our own calculations"}, {"formula": "Mn2Co", "space_group": "I4/mmm", "share_of_atoms": 0.167, "formation_energy_eV_per_atom": -0.227, "structure_is_from": "our own calculations"}], "energy_above_that_mixture_meV_per_atom": 59}, "structure": {"cell": {"a": 4.029, "b": 12.189, "c": 5.682}, "sites": [["Mn", "2a", 0, 0, 0], ["Mn", "2d", 0, 0, 0.5], ["Mn", "4i", 0, 0.3332, 0], ["Co", "4l", 0, 0.5, 0.2471], ["Co", "8n", 0, 0.1688, 0.2559], ["Ge", "4j", 0, 0.3414, 0.5]], "relaxed_in": "r²SCAN", "before_relaxation": {"source": "a calculated one from the Alexandria database", "space_group": "Cmmm", "cell": {"a": 4.053, "b": 12.252, "c": 5.7}, "sites": [["Mn", "2a", 0, 0, 0], ["Mn", "2d", 0, 0, 0.5], ["Mn", "4i", 0, 0.3331, 0], ["Co", "4l", 0, 0.5, 0.2451], ["Co", "8n", 0, 0.1686, 0.2534], ["Ge", "4j", 0, 0.3414, 0.5]]}}, "notes_on_the_results": {"notes": ["Another structure of this formula, one built by analogy with a form of Fe₂Co₃Ge, in space group P-3m1, lies 40 meV per atom below the crystal. That structure has a formation energy of −0.226 eV per atom and 11.5 Å³ per atom, and is listed with 12 atoms in its primitive cell. On its own mesh of k-points, that structure's gap is zero in r²SCAN.", "Another structure of this formula, one from the Materials Project in space group P6_3/mmc, lies 19 meV per atom above the crystal.", "The relaxed crystal is itself among the listed phases, one from Alexandria."]}, "run_times": {"relaxation_and_ground_state": ["The learned potential PET-OMat, first guess at the structure, which DFT may not use (12 atoms): 7 s on 4 vCPUs (Intel Xeon).", "r²SCAN single point (12 atoms, 72 k-points, spin-polarised): 17 s on 4 vCPUs (AMD EPYC).", "r²SCAN single point, 15 runs (spin-polarised): from 8 s (12 atoms, 320 k-points, light settings) to 2.5 min (48 atoms, 96 k-points, light settings) on 16 vCPUs, summing to 6.4 min.", "r²SCAN relaxation, 3 runs (spin-polarised, 6 steps): from 18 s (12 atoms, 270 k-points) to 37 s (24 atoms, 140 k-points) on 16 vCPUs, summing to 88 s.", "r²SCAN single point, 14 runs (spin-polarised, light settings): from 31 s to 4.9 min (both of those: 12 atoms, 320 k-points) on 16 vCPUs, summing to 32 min.", "r²SCAN single point, 8 runs (24 atoms, 160 k-points, spin-polarised, light settings): 2.3 to 5.6 min each on 32 vCPUs (AMD EPYC), summing to 33 min.", "r²SCAN single point, with its SCF unconverged, 7 runs (24 atoms, 160 k-points, spin-polarised, light settings): 3.4 to 9.2 min each on 16 vCPUs, summing to 31 min.", "r²SCAN relaxation, with its SCF unconverged (12 atoms, 270 k-points, spin-polarised): 1.7 min on 16 vCPUs (AMD EPYC).", "r²SCAN relaxation (12 atoms, 270 k-points, spin-polarised, 9 steps): 11 min on 16 vCPUs (AMD EPYC).", "r²SCAN single point with band energies (12 atoms, 576 k-points, bands at 261 k-points, spin-polarised): 35 s on 16 vCPUs (AMD EPYC).", "Together these used 40 vCPU-hours."]}}